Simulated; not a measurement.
{"formula": "Rb2C2", "space_group": "Pnma", "property": "Bader charges", "method": {"name": "r²SCAN, with Bader's analysis of the density", "program": "our DFT code", "known_error": "In our tests on over 100 crystals, our DFT code's and VASP's mean charges of an element differed by 0.01 e in the median, and by about 0.3 e at most, in perchlorates, where our DFT code's match a calculation with all the electrons."}, "notes": ["A Bader charge is not an oxidation state: in a salt it's usually smaller, and in an alloy it also counts how the atoms share the space.", "Our own script averages the atoms' charges, and gives any maximum of the density on a bond between two like atoms of a non-metal or metalloid to those atoms.", "The remaining notes are on the crystal's structure and ground state.", "The gap in r²SCAN is typically 20 to 30% too narrow, by our tests."], "values": {"mean_charges_e": {"Rb": 0.81, "C": -0.81}, "mean_basin_volumes_Å3": {"Rb": 30.1, "C": 24.0}}, "structure": {"cell": {"a": 9.345, "b": 4.759, "c": 9.757}, "sites": [["Rb", "4c", 0.0116, 0.25, 0.1713], ["Rb", "4c", 0.1623, 0.25, 0.5731], ["C", "4c", 0.2091, 0.25, 0.9086], ["C", "4c", 0.3312, 0.25, 0.8539]], "relaxed_in": "r²SCAN", "starting_structure": "a calculated one from the Materials Project"}, "ground_state": {"method": "r²SCAN", "program": "our DFT code", "energy_above_hull_meV_per_atom": 217, "magnetic_order": "none"}, "run_times": {"this_property": ["Our DFT code, r²SCAN single point with Bader charges (16 atoms, 90 k-points): 12 s on 4 vCPUs (AMD EPYC)."]}}